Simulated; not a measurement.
{"formula": "CdGe3Br8", "space_group": "R-3m", "property": "effective masses", "method": {"name": "r²SCAN+rVV10 without spin–orbit coupling or phonons, as the bare bands' conductivity masses, averaged over each edge's carriers at 300 K", "program": "The DFT code and BoltzTraP2 26.3.1", "known_error": "In our tests against HSE06 with spin–orbit coupling, r²SCAN's mean masses were 8% off for the electrons of 12 semiconductors and 13% off for the holes of nine, which were mostly too light."}, "notes": ["A carrier's mass is the harmonic mean over directions.", "The distance to the next band is the least at one k-point, among the states within 0.1 eV of the edge.", "Coordinates of k are in the reciprocal axes of the conventional cell.", "The remaining notes are on the crystal's structure and ground state.", "The gap of a halide in r²SCAN+rVV10 is typically 25 to 35% too narrow, by our tests."], "values": {"electron_mass_mₑ": 0.46, "electron_masses_by_direction_mₑ": {"in the ab plane": 0.32, "along c": 2.6}, "electron_density_of_states_mass_mₑ": 0.61, "effective_density_of_conduction_states_at_300_K_per_cm3": 1.2e+19, "conduction_bottom_at": "zone-boundary point k = (0, 0, 1.5)", "distance_to_the_next_conduction_band_eV": 0.45, "hole_mass_mₑ": 2.1, "hole_masses_by_direction_mₑ": {"in the ab plane": 2.0, "along c": 2.1}, "hole_density_of_states_mass_mₑ": 8.4, "effective_density_of_valence_states_at_300_K_per_cm3": 6.1e+20, "valence_top_at": "zone-boundary point k = (0, 0.5, 1)", "distance_to_the_next_valence_band_eV": 0.0}, "structure": {"cell": {"a": 7.986, "c": 19.016}, "sites": [["Cd", "3a", 0, 0, 0], ["Ge", "9e", 0.5, 0, 0], ["Br", "6c", 0, 0, 0.2486], ["Br", "18h", 0.1651, 0.8349, 0.0839]], "relaxed_in": "r²SCAN+rVV10", "starting_structure": "a calculated one from the Alexandria database"}, "ground_state": {"method": "r²SCAN+rVV10", "program": "dft", "energy_above_hull_meV_per_atom": 16, "magnetic_order": "none"}, "notes_on_the_results": {"notes": ["The remaining notes are on the crystal's structure and ground state.", "The crystal's relaxation began in space group C2/m with 12 atoms in the primitive cell, and ended within 0.03 Å of the higher symmetry of space group R-3m."]}, "run_times": {"this_property": ["r²SCAN+rVV10 single point with band energies, 6 runs (12 atoms, 3×3×3 k-mesh): from 9 s (bands at 290 k-points) to 17 s (bands at 320 k-points) on 16 vCPUs, summing to 70 s.", "r²SCAN+rVV10 single point with band energies (12 atoms, 3×3×3 k-mesh, bands at 1 k-point): 8 s on 4 vCPUs (Intel Xeon).", "BoltzTraP2, band interpolation and Boltzmann transport (12 atoms, 5 bands, 676 irreducible k-points): 27 s on 4 vCPUs (Intel Xeon).", "Together these used 21 vCPU-minutes."]}}